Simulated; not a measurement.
{"formula": "Co2Al5", "space_group": "P6_3/mmc", "property": "surface energy and work function", "of": {"face": "(0 0 0 1)", "termination": "half a plane of Al, with 3 Al at 0.46 Å beneath it as cut"}, "method": {"name": "r²SCAN on a slab", "program": "dft", "known_error": "In our r²SCAN tests, work functions were 0.2 eV too low on average and up to 0.7 (37 faces of 16 crystals), and five elements' mean surface energies within 21% of measurement; compounds' are untested."}, "notes": ["The slab has no spin, so any moment that Co would take up at the face is left out.", "The surface stress is rough: in our test on one face of a metal, it went from 0.8 to 1.9 N/m with the mesh and the thickness.", "The cut leaves half of one plane on each side, and a face that ends in a whole plane can have very different values.", "The cut breaks 41.8 Al–Al (2.60 to 2.96 Å) and 17.9 Co–Al (2.50 to 2.52 Å) bonds per nm², for the two new faces together.", "The slab is bare and stoichiometric. A learned potential (PET-OMat) chose its cut and starting positions, from which r²SCAN relaxed it. A reconstruction may have been missed, and no other thickness was tried."], "values": {"surface_energy_J_per_m2": 1.59, "work_function_eV": 3.74, "tensile_surface_stress_averaged_over_directions_N_per_m": 1.1, "outer_atoms_move_out_from_slab_middle_A": {"Al": -0.07}}, "structure": {"cell": {"a": 7.613, "c": 7.519}, "sites": [["Co", "2c", "1/3", "2/3", 0.25], ["Co", "6h", 0.8731, 0.7462, 0.25], ["Al", "2a", 0, 0, 0], ["Al", "6h", 0.5318, 0.0636, 0.25], ["Al", "12k", 0.1939, 0.3878, 0.0609]], "relaxed_in": "r²SCAN", "starting_structure": "a measured one from the Crystallography Open Database", "slab": {"atoms": 112, "thickness_A": 15.0, "surface_cell": {"a": 7.61, "b": 13.19, "gamma": 90.0}}}, "ground_state": {"method": "r²SCAN", "program": "dft", "energy_above_hull_meV_per_atom": 0, "magnetic_order": "none"}, "notes_on_the_results": {"notes": ["Another cut of this face gives 1.61 J/m², as the mean of its two sides."]}, "run_times": {"this_property": ["The learned potential PET-OMat, first guess at the structure, which DFT may not use (28 atoms): 8 s on 4 vCPUs (AMD EPYC).", "The learned potential PET-OMat, screening and relaxations of candidate slabs, 4 runs: from 76 s (at most 112 atoms, 1 face) to 3.1 min (at most 112 atoms, 8 faces) on 16 vCPUs, summing to 8.7 min.", "r²SCAN relaxation in a fixed cell, 6 runs (cell with vacuum): from 2.1 min (56 atoms, 25 k-points, 4 steps) to 20 min (84 atoms, 25 k-points, 6 steps) on 16 vCPUs (AMD EPYC), summing to 60 min.", "r²SCAN single point, 10 runs: from 19 s (28 atoms, 576 k-points) to 12 min (112 atoms, 40 k-points, cell with vacuum) on 16 vCPUs, summing to 34 min.", "Together these used 27 vCPU-hours.", "These runs were for 6 cuts of its faces together."]}}